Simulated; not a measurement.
{"step": "acac* + CH3OH* → Hacac* + CH3O*", "abbreviations": {"Hacac": "acetylacetone (enol), C5H8O2", "acac": "acetylacetonate, C5H7O2"}, "face": "Mo(110)", "about": "Part of a network of reactions for the thermal atomic layer deposition of Mo on itself. The slab was cut from the crystal at rev-vdW-DF2's lattice (a = 3.149 Å), and is 6.7 Å thick, with its lowest 50% of atoms held. In rev-vdW-DF2's tests of this slab with Cl, CO and an adatom, a finer k-mesh than the energies' moved an energy of adsorption by up to 0.03 eV (1.5%), a wider cell (where the site was the same) by 0.02 eV (0.8%), and more held layers by 0.02 eV (0.9%), where the percentages are of those energies' mean size. ", "method": "Plane-wave PAW DFT in our DFT code. rev-vdW-DF2 made the structures and vibrations, from starts that learned potentials proposed, and r²SCAN+rVV10, optB88-vdW and RPBE are single points on those structures. optB88-vdW is close kin to rev-vdW-DF2, so their agreement shows little, and RPBE has no dispersion, so it binds large fragments too weakly. A star marks what is adsorbed. Each fragment is alone in its cell on a clean face, where a film that grows is crowded and rough. Energies are electronic, with no zero-point energy unless they say so. The slab is Mo64, with its lowest 32 atoms held, in a cell of 1.12 nm² by 25 Å, with a dipole correction. Its k-mesh is 2×2 shifted for structures and 3×3 for energies, which are extrapolated from a Gaussian smearing of 0.2 eV. Each energy had a search for lower electronic states. rev-vdW-DF2's also tested for a magnet, and the other methods have spin only where it found one. Wavenumbers are with the slab held still, so by the reduced mass the stretch of a bond to one of its atoms is too low, by up to about half where that atom is much the lighter. Reactants and products are each at their lowest found, and apart, from runs that aren't among those timed here. Atoms count as bonded within 1.22 times the sum of their covalent radii plus 0.1 Å, and hollows of different stacking aren't told apart.", "search": "The learned potential PET-MAD began 18 scans and 40 guesses with the bonds half made, and refined the lowest, which it also tried at 24 other places. Another learned potential climbed from 32 copies of the lowest tops. DFT tried 2 of the lowest paths, and a lower one may exist. Moves between sites and conformers are taken to be faster than the step. One calculator jumped between all these structures, which is the likely cause of any warning on its trajectory's energy.", "known_errors": ["Against 15 barriers of small molecules on Ru, Rh, Ir and NiAl, derived from measurements (three are those of functionals that match molecular beams, one of them RPBE), the mean absolute error was 0.41 eV (46% of the mean size) in rev-vdW-DF2, 0.50 (55%) in r²SCAN+rVV10, 0.35 (39%) in optB88-vdW and 0.16 (18%) in RPBE. On average rev-vdW-DF2 put the 7 from the gas 0.56 eV (77%) too low, the 5 splittings on the surface 0.29 eV (31%) too low and the 3 recombinations 0.28 eV (22%) too high. In rev-vdW-DF2, 29 differences between them of over 0.2 eV (0.87 on average) were 58% off, and 86% had the right sign. So rev-vdW-DF2 missed our pass mark (0.2 eV and 25%, with differences under 50% off and 85% right in sign). RPBE met it. Trends between faces are barely tested. No measured case had a halogen, a precursor or a large ligand, or was on Mo or a silicide.", "A random 162 steps were searched again on PET-MAD alone, about three times as hard and from another seed. In rev-vdW-DF2 its top was over 0.1 eV lower (about 14% of a typical barrier) in 24, and that much higher in 11. Only 10 of the lower ones were converged saddles that lead to the products, and those were at most 0.5 eV lower.", "As a test of the program alone, VASP made r²SCAN+rVV10 single points on the same structures for 1099 steps of smaller fragments without spin. Its barriers differed from our DFT code's by a mean 0.004 eV (0.6% of their mean size), and by at most 0.03."], "outcome": "The top is a saddle that was converged on DFT's forces, with a negative curvature along its mode. DFT relaxations from its two sides gave the structures before and after it. Those could stop at 0.05 eV/Å, so either may be a shelf and no true minimum.", "top_above_the_reactants_eV": {"rev-vdW-DF2": 0.16, "r²SCAN+rVV10": 0.16, "optB88-vdW": 0.17, "RPBE": 0.44, "range": "0.28 eV, 120% of their mean size (0.01 eV without RPBE)"}, "reaction_energy_eV": {"rev-vdW-DF2": -0.34, "r²SCAN+rVV10": -0.41, "optB88-vdW": -0.23, "RPBE": -0.03, "range": "0.38 eV, 150% of their mean size (0.18 eV without RPBE)", "signs": "too near zero to tell"}, "rates": {"about": "By transition-state theory, at kT/h over the highest in free energy of the top and the two sides, with no tunnelling, diffusion or count of equivalent paths. Where two fragments meet, a constant is per site, and is to be multiplied by both coverages. The adsorbate's atoms vibrate harmonically on a rigid slab, with imaginary modes and those under 50 cm⁻¹ raised to that, which understates the entropy of what is loosely bound.", "°C": [200, 300, 400], "forward": {"rev-vdW-DF2_zero_point_change_to_the_top_eV": -0.09, "rev-vdW-DF2_prefactor_over_the_top_at_300_°C_per_s": "2.5e+11", "log10_rate_constant_per_s": {"rev-vdW-DF2": [10.7, 10.8, 10.8], "r²SCAN+rVV10": [10.6, 10.7, 10.8], "optB88-vdW": [10.5, 10.7, 10.7], "RPBE": [7.7, 8.3, 8.8], "range": [3.0, 2.5, 2.0], "range_without_RPBE": [0.2, 0.1, 0.1]}}, "backward": {"rev-vdW-DF2_zero_point_change_to_the_top_eV": -0.06, "rev-vdW-DF2_prefactor_over_the_top_at_300_°C_per_s": "9.2e+12", "log10_rate_constant_per_s": {"rev-vdW-DF2": [8.2, 9.1, 9.7], "r²SCAN+rVV10": [7.4, 8.4, 9.2], "optB88-vdW": [9.3, 10.0, 10.5], "RPBE": [8.6, 9.4, 10.0], "range": [1.9, 1.6, 1.3], "range_without_RPBE": [1.9, 1.6, 1.3]}}}, "in_rev-vdW-DF2": {"apart": {"acac*": "C to 1 Mo (×2); O to 2 Mo (×2); C to 2 Mo", "CH3OH*": "O to 1 Mo", "Hacac*": "H to 1 Mo (×2); C to 2 Mo (×2); O to 1 Mo (×2); C to 1 Mo (×2)", "CH3O*": "O to 3 Mo"}, "along_the_path": {"before": {"eV_against_the_top_on_the_structures_mesh": -0.28, "parting_O19–H20_Å": 1.01, "forming_O6–H20_Å": 1.64, "bonded": "C to 1 Mo (×2); O to 2 Mo (×3); C to 2 Mo"}, "top": {"eV_against_the_top_on_the_structures_mesh": 0.0, "parting_O19–H20_Å": 1.47, "forming_O6–H20_Å": 1.08, "bonded": "C to 1 Mo (×2); O to 2 Mo (×3); C to 2 Mo"}, "after": {"eV_against_the_top_on_the_structures_mesh": -0.06, "parting_O19–H20_Å": 2.31, "forming_O6–H20_Å": 0.99, "bonded": "C to 1 Mo (×2); O to 2 Mo (×3); C to 2 Mo"}}, "at_the_top": {"bonds_to_the_slab_Å": {"C5–Mo(s)": [2.25], "O6–Mo(s)": [2.2, 2.24], "C7–Mo(s)": [2.44, 2.52], "C9–Mo(s)": [2.22], "O14–Mo(s)": [2.11, 2.19], "O19–Mo(s)": [2.21, 2.29]}, "own_bonds_Å": {"C1–C5": 1.51, "C5–O6": 1.48, "C5–C7": 1.48, "C7–C9": 1.47, "C9–C10": 1.51, "C9–O14": 1.41, "C15–O19": 1.44}, "bader_charge_e": -1.91, "bader_charges_e": {"C1": 0.03, "C5": 0.15, "O6": -1.14, "C7": -0.25, "C9": 0.3, "C10": 0.04, "O14": -1.08, "C15": 0.45, "O19": -1.14}, "work_function_eV": {"clean": 4.84, "with_it": 3.79}, "d_band_centre_of_the_bonded_atoms_when_clean_eV": -0.21, "largest_move_of_a_slab_atom_Å": 0.16, "wavenumbers_cm-1": "280i 98 110 119 135 137 144 195 204 228 244 247 257 269 278 321 343 365 414 441 512 544 609 637 757 797 843 888 970 983 999 1006 1027 1055 1101 1131 1134 1163 1199 1342 1345 1349 1403 1405 1417 1420 1424 1427 1429 2121 2885 2888 2890 2950 2961 2962 2991 3014 3017 3031", "structure_Å": "C1 0.00 0.00 3.23; H2 -0.98 0.45 3.00; H3 0.41 0.48 4.15; H4 -0.17 -1.06 3.45; C5 0.94 0.14 2.07; O6 1.10 1.56 1.69; C7 2.24 -0.58 2.14; H8 2.15 -1.48 2.75; C9 3.63 -0.09 2.10; C10 4.57 -0.53 3.19; H11 4.47 -1.60 3.40; H12 4.37 0.04 4.12; H13 5.62 -0.33 2.89; O14 3.84 1.23 1.68; C15 0.42 4.72 3.01; H16 0.25 5.77 2.71; H17 1.39 4.64 3.53; H18 -0.39 4.39 3.67; O19 0.45 3.89 1.83; H20 0.78 2.49 2.13; Mo(s) 0.79 -0.97 0.12; Mo(s) -0.21 1.60 -0.07; Mo(s) 2.60 1.70 0.03; Mo(s) 3.49 -1.08 0.11; Mo(s) 5.31 1.55 0.08; Mo(s) -1.04 4.21 0.12; Mo(s) 1.70 4.20 0.04"}}, "notes_on_the_results": {"doubts": ["The minimum just before the top, with the reactants side by side, lies 0.12 eV below them apart, so the barrier from there is that much higher."]}, "run_times": ["a search for a fragment's poses with the learned potential PET-MAD (78 atoms): 372 s on 16 vCPUs (AMD EPYC).", "a search for a step's saddles with the learned potential PET-MAD (84 atoms): 1,086 s on 16 vCPUs (AMD EPYC).", "rev-vdW-DF2 search for a saddle and its ends in our DFT code, with the learned potential PET-MAD choosing the steps (84 atoms): 646 s on 16 vCPUs (AMD EPYC).", "rev-vdW-DF2 relaxation of a slab in our DFT code (64 atoms): 29 s on 16 vCPUs (AMD EPYC).", "rev-vdW-DF2 single point on a slab in our DFT code, with a search for lower electronic states, 3 runs (64 to 84 atoms): 20 to 365 s each on 16 vCPUs (AMD EPYC).", "r²SCAN+rVV10 single point on a slab in our DFT code, with a search for lower electronic states, 2 runs (64 to 84 atoms): 152 to 166 s each on 16 vCPUs (AMD EPYC).", "optB88-vdW single point on a slab in our DFT code, with a search for lower electronic states, 2 runs (64 to 84 atoms): 41 to 107 s each on 16 vCPUs (AMD EPYC).", "RPBE single point on a slab in our DFT code, with a search for lower electronic states, 2 runs (64 to 84 atoms): 45 to 56 s each on 16 vCPUs (AMD EPYC).", "searches for saddles and their ends with a learned potential, and not DFT (84 atoms): 7 s on one shared H100.", "rev-vdW-DF2 force constants of an adsorbate by finite differences in our DFT code, 4 runs (84 atoms): 466 to 796 s each on 16 vCPUs (AMD EPYC)."]}